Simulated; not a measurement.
{"series": "Capture at the levels of B_C–F_i in 4H-SiC", "what_changes": "the charge", "about": "These values are gathered from the members' own records, and the series may have further members that aren't given here. A pair of members is compared in the methods that have both. The methods disagree on it if two put it in opposite orders, each by more than any stated margin, and it's otherwise too close to tell if one is within that margin. Signs are counted likewise. A percentage is null where the mean size is within the margin. Agreement between methods doesn't show that they're right.", "quantities": [{"quantity": "the level above the valence band, in eV", "methods_and_checks": ["DFT, in supercells of 120 to 224 sites, with the screened hybrid HSE06, r²SCAN with 1/ε∞ of exact exchange (DD-r²SCAN), the middle-range hybrid HISS and plain r²SCAN. Each has its own band edges and its own curves, along the line between the two charges' minima. A small v is a vacancy. HSE06's levels passed their lab check, missing 55 measured ones, mostly in Si, Ge and GaN, by 0.13 eV on average (10% of the gap), while HISS's and r²SCAN's failed it. HSE06's differences within a host missed by 0.14 eV, nearly their own mean size, its only three in oxides were about 0.4 eV too shallow, and no gate oxide or silicon nitride was checked."], "members": [{"member": "(+2/+1)", "note": "It lies on the quasi-cubic site of C. Its own record has further notes. It's outside the gap in r²SCAN.", "HSE06": 0.37, "DD-r²SCAN": 0.43, "HISS": 0.66, "r²SCAN": -0.1}, {"member": "(+1/0)", "note": "It lies on the quasi-cubic site of C. Its own record has further notes.", "HSE06": 0.52, "DD-r²SCAN": 0.67, "HISS": 0.75}]}, {"quantity": "the mean of the two charges' relaxation energies, in eV", "methods_and_checks": ["DFT, in supercells of 120 to 224 sites, with the screened hybrid HSE06, r²SCAN with 1/ε∞ of exact exchange (DD-r²SCAN), the middle-range hybrid HISS and plain r²SCAN. Each has its own band edges and its own curves, along the line between the two charges' minima. A small v is a vacancy. These missed their lab check: 20 in HSE06, mostly in GaN, were too large by 0.17 eV on average (53% of their mean), as an offset and not a factor, though changes within a host were good to 28%."], "members": [{"member": "(+2/+1)", "note": "It lies on the quasi-cubic site of C. Its own record has further notes.", "HSE06": 1.25, "DD-r²SCAN": 1.25, "HISS": 1.42, "r²SCAN": 1.07}, {"member": "(+1/0)", "note": "It lies on the quasi-cubic site of C. Its own record has further notes.", "HSE06": 0.55, "DD-r²SCAN": 0.57, "HISS": 0.68, "r²SCAN": 0.43}], "agreement": {"margin": 0.03, "all methods": {"on_each_member's_sign": {"disagree": 0}, "on_each_pair's_order": {"disagree": 0}}, "DD-r²SCAN against HSE06": {"on_each_member's_sign": {"disagree": 0}, "on_each_pair's_order": {"disagree": 0}, "mean_difference": 0.01, "mean_absolute_difference_as_percent_of_the_mean_size": 1.1, "mean_absolute_difference_in_changes_between_members_as_percent_of_their_mean_size": 2.9}, "HISS against HSE06": {"on_each_member's_sign": {"disagree": 0}, "on_each_pair's_order": {"disagree": 0}, "mean_difference": 0.15, "mean_absolute_difference_as_percent_of_the_mean_size": 16.7, "mean_absolute_difference_in_changes_between_members_as_percent_of_their_mean_size": 5.7}, "r²SCAN against HSE06": {"on_each_member's_sign": {"disagree": 0}, "on_each_pair's_order": {"disagree": 0}, "mean_difference": -0.15, "mean_absolute_difference_as_percent_of_the_mean_size": 16.7, "mean_absolute_difference_in_changes_between_members_as_percent_of_their_mean_size": 8.6}}}, {"quantity": "the classical barrier to capturing a hole, in eV, where the level is in the gap and the curves give one under 2.5", "methods_and_checks": ["DFT, in supercells of 120 to 224 sites, with the screened hybrid HSE06, r²SCAN with 1/ε∞ of exact exchange (DD-r²SCAN), the middle-range hybrid HISS and plain r²SCAN. Each has its own band edges and its own curves, along the line between the two charges' minima. A small v is a vacancy. These missed their lab check: half of 16 in HSE06 were 0.12 to 2.3 eV where the measured activation energy is under 0.09, so a high one doesn't show that the real capture is slow."], "members": [{"member": "(+2/+1)", "note": "It lies on the quasi-cubic site of C. Its own record has further notes."}, {"member": "(+1/0)", "note": "It lies on the quasi-cubic site of C. Its own record has further notes. HSE06's, DD-r²SCAN's, HISS's and r²SCAN's rest on an extended curve.", "HSE06": 0.0, "DD-r²SCAN": 0.01, "HISS": 0.01, "r²SCAN": 0.02}]}]}